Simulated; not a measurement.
{"formula": "Pu2Ti2O5Se2", "space_group": "I4/mmm", "property": "Bader charges", "method": {"name": "r²SCAN, with Bader's analysis of the density", "program": "our DFT code", "known_error": "In our tests on over 100 crystals, our DFT code's and VASP's mean charges of an element differed by 0.01 e in the median, and by about 0.3 e at most, in perchlorates, where our DFT code's match a calculation with all the electrons."}, "notes": ["Sites are numbered by element in the order of the structure's list, and are given only where an element's atoms differ by 0.05 e or more.", "A Bader charge is not an oxidation state: in a salt it's usually smaller, and in an alloy it also counts how the atoms share the space.", "Our own script averages the atoms' charges, and gives any maximum of the density on a bond between two like atoms of a non-metal or metalloid to those atoms.", "Electrons between the atoms, as in an electride, count as an atom's unless the density has a maximum there.", "The values leave out spin–orbit coupling.", "The remaining notes are on the crystal's structure and ground state.", "A partly filled 5f shell has several states in r²SCAN, and a calculation can end in one that is up to 0.1 eV per atom above the lowest, with another gap and another ranking of the magnetic orders.", "r²SCAN puts the filled 5f levels of plutonium too high and the empty ones too low, which can close a gap, and then makes its magnetic order unreliable.", "Without a U, r²SCAN can turn an insulating oxide or halide with moments into a metal.", "r²SCAN can give a metal moments that are too large, or that the real one lacks, and can choose the wrong order."], "caution": "The crystal's structure or ground state is in some doubt; see the notes after the results.", "structure": {"cell": {"a": 3.884, "c": 23.459}, "sites": [["Pu", "4e", 0, 0, 0.3419], ["Ti", "4e", 0, 0, 0.0766], ["O", "2a", 0, 0, 0], ["O", "8g", 0, 0.5, 0.0946], ["Se", "4e", 0, 0, 0.2045]], "relaxed_in": "r²SCAN", "starting_structure": "a calculated one from the Open Quantum Materials Database"}, "values": {"mean_charges_e": {"Pu": 1.94, "Ti": 2.26, "O": -1.24, "Se": -1.09}, "charges_of_unlike_sites_e": {"O1": -1.09, "O2": -1.28}, "mean_basin_volumes_Å3": {"Pu": 17.5, "Ti": 7.7, "O": 14.5, "Se": 25.5}}, "ground_state": {"method": "r²SCAN", "program": "our DFT code", "energy_above_hull_meV_per_atom": 0, "magnetic_order": "ferromagnetic", "kind_of_order_is_decided_in_this_method": false}, "notes_on_the_results": {"notes": ["The remaining notes are on the crystal's structure and ground state.", "The ground state's moments on plutonium are the spins alone, without the orbital moments that spin–orbit coupling brings. The real moments on plutonium, and their order, may be quite different, or they may vanish.", "The magnetic order is undecided, since the lowest states are too close to rank with confidence.", "Spin–orbit coupling takes the ground state's density of states at the Fermi level from 0.07 to 0.68 per eV per atom. So large a change may come from a sharp peak, and is then unreliable."]}, "run_times": {"this_property": ["Our DFT code, r²SCAN single point with Bader charges (11 atoms, 784 k-points, spin-polarised): 36 s on 16 vCPUs (Intel Xeon)."]}}